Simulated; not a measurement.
{"formula": "Tl4Mo5O17", "space_group": "P-1", "property": "relaxed structure and formation energy", "method": {"name": "r²SCAN", "program": "our DFT code", "known_error": "On oxides and halides in our tests, it missed measured formation enthalpies by 0.07 eV per atom and volumes by 1% on average. Its competing phases and elements may have used any of our builds. Put on one zero, their energies agreed within 0.13 meV per atom in nine of ten, but about one magnetic run in fifty ended in another state."}, "notes": ["The values with spin–orbit coupling rest on a further run, with no atom moved. All the others leave it out. In our tests on six compounds, our DFT code and VASP differed by 0.01 eV per atom on average in the coupling's effect on the formation energy.", "The hull is built from a list of measured and predicted phases of these elements, in the same method. Most of those were relaxed by a learned potential and then loosely by DFT, which in a few left the potential's cell as it was.", "In our tests the cohesive energies of 22 transition metals missed by 0.4 eV per atom on average, and a compound carries its elements' errors in proportion.", "Without spin–orbit coupling, which lowers free atoms of Tl, Pb, Bi and Po, the cohesive energy is too high.", "A label such as Tl1 counts that element's sites, in the structure's order.", "The formation energy is relative to hcp Tl, bcc Mo and O₂ molecules.", "Our list of phases has no other structure of this formula, so none was compared.", "The gap in r²SCAN is typically 20 to 30% too narrow, by our tests."], "values": {"formation_energy_eV_per_atom": -1.884, "energy_above_hull_meV_per_atom": 1, "cohesive_energy_eV_per_atom": 5.14, "band_gap_eV": 2.56, "gap_is_direct": false, "least_direct_gap_eV": 2.61, "density_g_per_cm3": 6.1, "volume_Å3_per_atom": 16.42, "magnetic_order": "none", "formation_energy_with_spin_orbit_eV_per_atom": -1.854, "band_gap_with_spin_orbit_eV": 2.55, "least_direct_gap_with_spin_orbit_eV": 2.6, "dimensions_of_bonding": 3, "is_polar": false, "nearest_neighbours_Å": {"Mo–O": 1.71, "Tl–O": 2.64}, "neighbours": {"Tl1 and Tl3": "6 O at 2.64 to 3.15 Å [more O from 3.25 Å]", "Tl2": "7 O at 2.67 to 3.04 Å [1 more O at 3.34 Å]", "Tl4": "5 O at 2.66 to 3.20 Å [2 more O at 3.34 to 3.44 Å]", "Mo1": "4 O at 1.73 to 1.88 Å [MoO₄ tetrahedron, angles 104 to 113°]", "Mo2 and Mo3": "6 O (4 at 1.71 to 1.97 and 2 at 2.20 to 2.42 Å) [MoO₆ octahedron, uneven bonds, angles 71 to 107°]", "Mo4": "6 O (3 at 1.73 to 1.82 and 3 at 2.05 to 2.34 Å) [MoO₆ octahedron, uneven bonds, angles 70 to 107°]", "Mo5": "6 O at 1.71 to 2.28 Å [MoO₆ octahedron, uneven bonds, angles 71 to 105°]", "O1": "1 Mo at 1.73 Å and 1 Tl at 2.64 Å (Mo–O–Tl 152°)", "O2, O4, O11, O13 and O17": "1 Mo at 1.72 to 1.76 Å and 2 Tl at 2.66 to 2.99 Å", "O3": "1 Mo at 1.74 Å and 3 Tl (1 at 2.79, 1 at 2.87 and 1 at 3.02 Å)", "O5": "2 Mo at 1.85 and 2.05 Å (115° apart) and 1 Tl at 2.81 Å", "O6 and O14": "2 Mo (1 at 1.75 to 1.82 and 1 at 2.15 to 2.35 Å) (114 to 116° apart) and 1 Tl at 2.93 to 3.14 Å", "O7": "1 Mo at 1.71 Å and 2 Tl at 2.72 and 3.04 Å", "O8": "1 Mo at 1.74 Å and 2 Tl at 2.67 and 3.01 Å", "O9": "3 Mo (1 at 1.86, 1 at 2.28 and 1 at 2.34 Å) and 1 Tl at 3.15 Å", "O10": "2 Mo at 1.88 and 1.92 Å (163° apart)", "O12": "1 Mo at 1.71 Å and 1 Tl at 3.00 Å (Mo–O–Tl 109°)", "O15": "3 Mo (1 at 1.97, 1 at 2.00 and 1 at 2.20 Å)", "O16": "4 Mo (1 at 1.95, 2 at 2.22 and 1 at 2.42 Å)"}, "shortest_distances_of_other_pairs_Å": {"Mo–Mo": 3.28, "Tl–Tl": 3.71, "Tl–Mo": 3.78}, "lowest_mixture_of_other_formulas": [{"formula": "Tl2Mo2O7", "space_group": "P-1", "share_of_atoms": 0.635, "formation_energy_eV_per_atom": -1.844, "structure_is_by_analogy": true}, {"formula": "Tl2Mo4O13", "space_group": "Pbca", "share_of_atoms": 0.365, "formation_energy_eV_per_atom": -1.958, "structure_is_from": "the Materials Project"}], "energy_above_that_mixture_meV_per_atom": 1}, "measured": ["Measured at an unlisted temperature: a = 7.703 Å, b = 10.703 Å, c = 10.864 Å, α = 74.27°, β = 80.33° and γ = 80.19° (Acta Crystallographica C 46, 728, 1990; COD 1000270). The relaxed volume is 1.4% larger. In the measured cell, the relaxed fractional coordinates put every atom within 0.15 Å of its measured place.", "Measured: volume 16.20 Å³/atom (diffraction)."], "structure": {"cell": {"a": 7.713, "b": 10.755, "c": 10.951, "alpha": 74.13, "beta": 80.43, "gamma": 80.17}, "sites": [["Tl", "2i", 0.0755, 0.2651, 0.2883], ["Tl", "2i", 0.1284, 0.1788, 0.9776], ["Tl", "2i", 0.2468, 0.4295, 0.5906], ["Tl", "2i", 0.3964, 0.8967, 0.3106], ["Mo", "2i", 0.102, 0.0661, 0.6782], ["Mo", "2i", 0.2953, 0.5711, 0.2247], ["Mo", "2i", 0.3112, 0.5186, 0.9258], ["Mo", "2i", 0.3688, 0.8159, 0.9751], ["Mo", "2i", 0.4217, 0.7603, 0.6809], ["O", "2i", 0.0261, 0.139, 0.5324], ["O", "2i", 0.0861, 0.9876, 0.2212], ["O", "2i", 0.1227, 0.5013, 0.3298], ["O", "2i", 0.1833, 0.1863, 0.7261], ["O", "2i", 0.1962, 0.7244, 0.1214], ["O", "2i", 0.1962, 0.4807, 0.0803], ["O", "2i", 0.2095, 0.4523, 0.8356], ["O", "2i", 0.2064, 0.9454, 0.9267], ["O", "2i", 0.2443, 0.6972, 0.8699], ["O", "2i", 0.2814, 0.9286, 0.6583], ["O", "2i", 0.2909, 0.6948, 0.6078], ["O", "2i", 0.3949, 0.2081, 0.4285], ["O", "2i", 0.4022, 0.6326, 0.3175], ["O", "2i", 0.4813, 0.1808, 0.1728], ["O", "2i", 0.4731, 0.4156, 0.2241], ["O", "2i", 0.4776, 0.6079, 0.0425], ["O", "2i", 0.4882, 0.8636, 0.0706]], "relaxed_in": "r²SCAN", "before_relaxation": {"source": "a measured one from the Crystallography Open Database", "space_group": "P-1", "cell": {"a": 7.703, "b": 10.703, "c": 10.864, "alpha": 74.27, "beta": 80.33, "gamma": 80.19}, "sites": [["Tl", "2i", 0.0748, 0.268, 0.2801], ["Tl", "2i", 0.1234, 0.1849, 0.9752], ["Tl", "2i", 0.251, 0.4281, 0.5837], ["Tl", "2i", 0.3936, 0.9071, 0.3168], ["Mo", "2i", 0.1032, 0.0651, 0.6731], ["Mo", "2i", 0.2948, 0.5753, 0.225], ["Mo", "2i", 0.3136, 0.5227, 0.9244], ["Mo", "2i", 0.3738, 0.8184, 0.9741], ["Mo", "2i", 0.4333, 0.761, 0.6731], ["O", "2i", 0.018, 0.135, 0.527], ["O", "2i", 0.078, 0.998, 0.221], ["O", "2i", 0.118, 0.506, 0.333], ["O", "2i", 0.18, 0.187, 0.721], ["O", "2i", 0.195, 0.728, 0.125], ["O", "2i", 0.196, 0.484, 0.077], ["O", "2i", 0.216, 0.457, 0.83], ["O", "2i", 0.216, 0.952, 0.922], ["O", "2i", 0.252, 0.703, 0.867], ["O", "2i", 0.292, 0.93, 0.65], ["O", "2i", 0.302, 0.693, 0.603], ["O", "2i", 0.387, 0.213, 0.428], ["O", "2i", 0.399, 0.631, 0.317], ["O", "2i", 0.47, 0.177, 0.173], ["O", "2i", 0.471, 0.416, 0.224], ["O", "2i", 0.475, 0.609, 0.041], ["O", "2i", 0.493, 0.863, 0.073]]}}, "notes_on_the_results": {"notes": ["DFT reaches this structure both by itself and after a learned potential has taken the relaxation's first steps. No distortion of lower symmetry was looked for, except any that an order of spins or orbitals brings, so the crystal may be unstable against one.", "Through its 5 to 7 O, each Tl shares edges with 1 to 4 Tl and 0 to 2 Mo, and corners with 1 Tl and 5 to 6 Mo. Through its 4 to 6 O, each Mo shares edges with 0 to 1 Tl and 0 to 5 Mo, and corners with 3 to 6 Tl and 1 to 2 Mo (Mo–O–Mo 147 to 163°).", "The relaxed crystal is itself among the listed phases, one from the Materials Project, and the Materials Project or the COD lists a sample in its space group.", "No moments survive from a start with parallel spins.", "The band gap is indirect, from the zone-boundary point k = (0.5, 0, 0.5) to Γ. The least direct gap lies at the zone-boundary point k = (0.5, 0, 0.5). Here k is in the reciprocal axes of the conventional cell."]}, "run_times": {"relaxation_and_ground_state": ["The learned potential PET-MAD, first guess at the structure, which DFT may not use (52 atoms): 28 s on 4 vCPUs (AMD EPYC).", "Our DFT code, r²SCAN single point, 3 runs (52 atoms): from 10 s (8 k-points) to 25 s (12 k-points, spin-polarised) on 16 vCPUs (AMD EPYC), summing to 57 s.", "Our DFT code, r²SCAN relaxation, 3 runs (52 atoms): from 29 s (8 k-points, 9 steps) to 33 s (12 k-points, 10 steps) on 16 vCPUs (AMD EPYC), summing to 93 s.", "Our DFT code, r²SCAN single point with band energies, 2 runs (52 atoms, 12 k-points): 22 s (bands at 14 k-points) and 31 s (bands at 37 k-points) on 16 vCPUs (AMD EPYC).", "Our DFT code, r²SCAN+SOC single point with band energies (52 atoms, 8 k-points, bands at 10 k-points): 54 s on 16 vCPUs (AMD EPYC).", "Together these used 70 vCPU-minutes."]}}